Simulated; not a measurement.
{"formula": "CuNiCoO4", "space_group": "C2/m", "property": "magnetic ground state among collinear orders", "method": {"name": "r²SCAN+U (U = 3 eV on Cu, 2.4 eV on Ni and 2.3 eV on Co)", "program": "dft", "known_error": "On oxides and halides with a U in our tests, it told rightly whether a magnet has a net moment or is an antiferromagnet in 158 of 184, missed measured ordered moments by 0.3 μB on average, and gave an order to 10 of 11 that really have none. Its competing phases and elements may have used any of our builds. Put on one zero, their energies agreed within 0.13 meV per atom in nine of ten, but about one magnetic run in fifty ended in another state."}, "notes": ["The moments are spins alone, and a site's is that within a sphere whose radius is about 0.4 of its atom's shortest bond.", "A label such as Co1 counts that element's sites, in the structure's order.", "The polarisation is averaged over about 0.1 eV, and is negative since it favours the spin of the negative moments.", "With a U, an order of the d orbitals can distort a crystal far more than it really does."], "caution": "Some of these results are doubtful; see the notes after them.", "values": {"magnetic_order": "ferrimagnetic", "kind_of_order_is_decided_in_this_method": true, "net_moment_μB_per_formula_unit": 0.0, "site_moments_μB": {"Cu": 0.61, "Ni": -1.15, "Co1": 0.04, "Co2": 0.05, "O3": 0.09, "O1": 0.14, "O2": 0.15}, "spin_polarisation_at_fermi_level_percent": -100, "whole_band_gap_of_the_insulating_spin_eV": 2.74, "list_of_orders": [{"order": "the ground state's order (spins opposed in none of the Ni–Ni pairs at 2.91 Å and all of the Cu–Ni pairs at 3.33 Å)", "energy_meV_per_magnetic_atom": 0}, {"order": "spins opposed in all of the Ni–Ni pairs at 2.91 Å and half of the Cu–Ni pairs at 3.33 Å", "energy_meV_per_magnetic_atom": 57}, {"order": "no moments", "energy_meV_per_magnetic_atom": 194}, {"order": "spins opposed in all of the Co1–Co2 pairs at 2.83 Å, none of the Co1–Ni pairs at 2.86 Å, none of the Ni–Ni pairs at 2.91 Å, all of the Cu–Ni pairs at 3.33 Å and all of the Co1–Cu pairs at 3.37 Å (1.2 to 2.9 μB on Co)", "energy_meV_per_magnetic_atom": 399}, {"order": "Co opposed to Ni (spins opposed in none of the Co1–Co2 pairs at 2.83 Å, all of the Co1–Ni pairs at 2.86 Å, none of the Ni–Ni pairs at 2.91 Å, all of the Cu–Ni pairs at 3.33 Å and none of the Co1–Cu pairs at 3.37 Å) (2.9 μB on Co)", "energy_meV_per_magnetic_atom": 544}, {"order": "Co opposed to Ni (spins opposed in none of the Co1–Co2 pairs at 2.83 Å, all of the Co1–Ni pairs at 2.86 Å, none of the Ni–Ni pairs at 2.91 Å, half of the Cu–Ni pairs at 3.33 Å and half of the Co1–Cu pairs at 3.37 Å) (2.5 to 2.7 μB on Co)", "energy_meV_per_magnetic_atom": 565}, {"order": "Co opposed to Ni (spins opposed in none of the Co1–Co2 pairs at 2.83 Å, all of the Co1–Ni pairs at 2.86 Å, none of the Ni–Ni pairs at 2.91 Å, none of the Cu–Ni pairs at 3.33 Å and all of the Co1–Cu pairs at 3.37 Å) (2.8 μB on Co)", "energy_meV_per_magnetic_atom": 578}]}, "structure": {"cell": {"a": 9.827, "b": 5.818, "c": 5.655, "beta": 124.08}, "sites": [["Cu", "4i", 0.3731, 0, 0.6214], ["Ni", "4e", 0.25, 0.25, 0], ["Co", "2a", 0, 0, 0], ["Co", "2c", 0, 0, 0.5], ["O", "4i", 0.2335, 0, 0.2091], ["O", "4i", 0.2336, 0, 0.7463], ["O", "8j", 0.0132, 0.2194, 0.7631]], "relaxed_in": "r²SCAN+U (U = 3 eV on Cu, 2.4 eV on Ni and 2.3 eV on Co)", "starting_structure": "a calculated one from the Alexandria database"}, "ground_state": {"method": "r²SCAN+U", "program": "dft", "energy_above_hull_meV_per_atom": 31}, "notes_on_the_results": {"notes": ["By their coarse meshes of k-points, the list's energies can be several meV off.", "The crystal's relaxation began in space group Imma with 14 atoms in the primitive cell, and didn't keep that symmetry.", "Spins are parallel out to 2.91 Å, and opposed in all of the Cu–Ni pairs at 3.33 Å and in all at 3.40 Å.", "This is the lowest state found from 29 collinear starts. The list's distances and energies, per Cu or Ni atom, are from rougher runs with fewer k-points, on the structure relaxed from parallel spins. With the two compared states relaxed and with the full k-points, this state lies 275 meV per Cu or Ni atom below the state whose large Co spins are parallel. The list leaves out further states, from +298 up.", "This order's structure is far from that of the state with which it's compared, and no relaxation from it ended with parallel spins, so their difference needn't be a coupling of the spins.", "The electrons with a U may settle in several states, and this is the lowest that a search found in this cell. The orbitals with a U have less symmetry than the starting structure, and the atoms were free to follow. A run that starts from free atoms' orbitals, with high parallel spins, ends instead in another metallic state. That lies 65 meV per atom above the lowest state that a search of the orbitals finds, with both on a starting guess that a learned potential had relaxed and DFT hadn't.", "It is a half-metal, with its gap in the spin of the positive moments.", "The crystal comes out as a metal with its U, which suits insulators: a U favours moments, and an order of charges or orbitals that would open a gap can be missed."]}}